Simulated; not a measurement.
{"formula": "BaRh2SnSb", "space_group": "P4/nmm", "property": "magnetic ground state among collinear orders", "method": {"name": "r²SCAN", "program": "dft", "known_error": "On metals with no moment on V to Ni or in an f shell in our tests, it told rightly whether a magnet has a net moment or is an antiferromagnet in 4 of 7, gave moments to 7 of 18 that have no magnetic order, and made weak magnets' moments several times too large. Its competing phases and elements may have used any of our builds. Put on one zero, their energies agreed within 0.13 meV per atom in nine of ten, but about one magnetic run in fifty ended in another state."}, "notes": ["The moments are spins alone, and a site's is that within a sphere whose radius is about 0.4 of its atom's shortest bond.", "A label such as Rh1 counts that element's sites, in the structure's order.", "The values with spin–orbit coupling rest on a further run, with no atom moved and the spins started along c. All the others leave it out.", "The magnetic orders were compared without spin–orbit coupling, which is strong on Rh, and can change which is lowest."], "caution": "Some of these results are doubtful; see the notes after them.", "structure": {"origin_choice": 2, "cell": {"a": 4.607, "c": 10.933}, "sites": [["Ba", "2c", 0.25, 0.25, 0.2474], ["Rh", "2a", 0.75, 0.25, 0], ["Rh", "2c", 0.25, 0.25, 0.6295], ["Sn", "2b", 0.75, 0.25, 0.5], ["Sb", "2c", 0.25, 0.25, 0.8771]], "relaxed_in": "r²SCAN", "starting_structure": "a calculated one from the Open Quantum Materials Database"}, "values": {"magnetic_order": "antiferromagnetic", "kind_of_order_is_decided_in_this_method": false, "net_moment_μB_per_formula_unit": 0.0, "site_moments_μB": {"Rh1": [0.35, -0.35]}, "with_spin_orbit": {"sizes_of_spin_moments_μB": {"Rh": {"from": 0.01, "to": 0.32}}}, "without_it_on_the_same_k_points": {"sizes_of_spin_moments_μB": {"Rh": {"from": 0.02, "to": 0.34}}}, "list_of_orders": [{"order": "parallel spins", "energy_meV_per_magnetic_atom": 0}, {"order": "the ground state's order (spins opposed in none of the Rh1–Rh1 pairs at 3.26 Å and all at 10.93 Å)", "energy_meV_per_magnetic_atom": 0.6}, {"order": "spins opposed in 1/4 of the Rh1–Rh1 pairs at 3.26 Å and none at 10.93 Å (0.2 μB on Rh)", "energy_meV_per_magnetic_atom": 12.4}, {"order": "no moments", "energy_meV_per_magnetic_atom": 14.4}]}, "ground_state": {"method": "r²SCAN", "program": "dft", "energy_above_hull_meV_per_atom": 29}, "notes_on_the_results": {"notes": ["By their coarse meshes of k-points, the list's energies can be several meV off.", "The magnetic order is undecided, since the lowest states are too close to rank with confidence. One of them has a net moment of 0.4 μB per formula unit, and the values are for another. Spins are parallel out to 10.30 Å, and opposed in all of the Rh1–Rh1 pairs at 10.93 Å and in all at 11.41 Å. The spins form alternating (001) layers, 10.9 Å apart. DFT often gives a metal weak moments that the real one lacks, so this one's may not be real.", "This is the lowest state found from ten collinear starts. The list's distances and energies, per magnetic atom, are from rougher runs with fewer k-points, on the structure relaxed from parallel spins. With the full k-points, and relaxed only where that promised a gain, this state lies 1.5 meV per magnetic atom below parallel spins. Relaxing this order promised next to no gain, so its structure is the one to which the parallel start relaxed. The atoms that count as magnetic here are half of the Rh."]}}